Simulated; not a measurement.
{"material": "Al(111) on TaN-ended Ta₂N(−12−11) (ε-Fe₂N structure)", "family": "metal films on ceramics with which they would react", "design": {"metal": "Al(111)", "substrate": "Ta2N(-12-11):TaN"}, "interface": "Al(111) on TaN-ended Ta₂N(−12−11) (ε-Fe₂N structure)", "metal_structure": "fcc", "model": "A clean film on a clean face, at 0 K. It is strained to a common cell with at least six of its atoms to a layer, and never to a smaller one or a multiple of that, even where the two lattices match, so it usually meets the face at many different sites. The work of adhesion is the work to part them, or twice the metal's surface energy if that is less. The contact angle follows from it by the Young–Dupré equation.", "method": "r²SCAN+rVV10 with PAW at 450 eV, in the DFT code. The learned potential PET-MAD searched for the face's reconstruction and the film's placing, and DFT relaxed the lowest that it found, with the ceramic's lower half held and the film's outer layers rigid. There is no dipole correction. Each material's crystal and surface energy, and an insulator's band edges, were calculated once beforehand, and aren't among this design's timed runs.", "check_against_measurements": {"summary": "This method failed its check. On 45 pairs that would react, changes in the work of adhesion were 1.3 J/m² from those of liquid drops, mostly read at second hand, where 0.45 was allowed and predicting none gives 0.94. Under half of the large changes had the right sign. The drops' works were divided by 0.78, for temperature. A real drop lies on the products of its reaction, while this film lies on the unreacted crystal. The angle was not scored, and the height and any barrier are unchecked.", "properties": {}}, "warnings": ["This face's ending names its highest atoms, or an ionic crystal's highest cation, which needn't make up its whole outer plane."], "work_of_adhesion_J_per_m2": 2.06, "work_to_part_J_per_m2": 3.06, "work_to_part_before_sides_relax_J_per_m2": 3.57, "work_to_part_by_PET_MAD_J_per_m2": 2.85, "given_back_as_sides_relax_J_per_m2": {"film": 0.12, "ceramic": 0.4}, "contact_angle_degrees": 0, "metal_surface_energy_J_per_m2": 1.03, "ceramic_surface_energy_mean_of_both_faces_J_per_m2": 2.78, "first_layer_above_highest_ceramic_atom_angstrom": 2.18, "first_layer_to_nearest_ceramic_atom": {"Al–Ta": {"least_angstrom": 2.68, "mean_angstrom": 2.79, "film_atoms": 15, "film_atoms_near_the_least": 15, "near_means_within_angstrom": 0.35}, "Al–N": {"least_angstrom": 2.75, "mean_angstrom": 3.27, "film_atoms": 15, "film_atoms_near_the_least": 7, "near_means_within_angstrom": 0.35}}, "in_the_top_angstrom_of_a_cell_of_the_bare_face": "2 N and 6 Ta", "area_angstrom2": 102.1, "film_principal_strains": [0.0233, -0.0347], "angle_as_laid_between_film_shortest_in_plane_bond_and_face_shortest_repeat_degrees": 0.0, "k_mesh": [4, 2, 1], "crystals": ["Ta₂N is indexed in P-31m, with a = 5.279 Å, c = 4.921 Å, as DFT relaxed it. It started from the Materials Project's entry mp-1079438, which PET-MAD relaxed first."], "structure_relaxed_by_PET_MAD": {"cell_angstrom": [[7.217, 0.0, 0.0], [-2.849, 14.149, 0.0], [0.0, 0.0, 28.347]], "elements": ["Ta", "Ta", "Ta", "Ta", "Ta", "Ta", "N", "N", "N", "N", "Ta", "Ta", "Ta", "Ta", "Ta", "Ta", "N", "N", "Ta", "Ta", "Ta", "Ta", "Ta", "Ta", "N", "N", "N", "N", "Ta", "Ta", "Ta", "Ta", "Ta", "Ta", "N", "N", "Ta", "Ta", "Ta", "Ta", "Ta", "Ta", "N", "N", "N", "N", "Ta", "Ta", "Ta", "Ta", "Ta", "Ta", "N", "N", "Ta", "Ta", "Ta", "Ta", "Ta", "Ta", "N", "N", "N", "N", "Ta", "Ta", "Ta", "Ta", "Ta", "Ta", "N", "N", "Al", "Al", "Al", "Al", "Al", "Al", "Al", "Al", "Al", "Al", "Al", "Al", "Al", "Al", "Al", "Al", "Al", "Al", "Al", "Al", "Al", "Al", "Al", "Al", "Al", "Al", "Al", "Al", "Al", "Al", "Al", "Al", "Al", "Al", "Al", "Al", "Al", "Al", "Al", "Al", "Al", "Al", "Al", "Al", "Al", "Al", "Al", "Al", "Al", "Al", "Al", "Al", "Al", "Al", "Al", "Al", "Al", "Al", "Al", "Al"], "positions_angstrom": [[-0.808, 12.637, 13.543], [0.44, 5.52, 13.615], [4.467, 10.263, 13.636], [5.733, 3.234, 13.695], [2.362, 7.817, 13.62], [3.801, 0.913, 13.733], [4.323, 12.332, 13.393], [5.554, 5.314, 13.396], [0.283, 7.614, 13.372], [1.735, 0.547, 13.371], [0.116, 9.755, 13.404], [1.355, 2.659, 13.326], [2.146, 12.092, 13.367], [3.416, 5.089, 13.361], [5.391, 7.416, 13.321], [6.806, 0.287, 13.3], [3.904, 8.632, 12.349], [5.326, 1.558, 12.38], [2.417, 9.844, 11.362], [3.815, 2.777, 11.376], [4.354, 12.194, 11.266], [5.721, 5.127, 11.278], [0.467, 7.508, 11.269], [1.923, 0.44, 11.261], [0.284, 9.645, 11.199], [1.676, 2.573, 11.173], [2.215, 11.977, 11.184], [3.585, 4.909, 11.189], [1.991, 14.121, 10.993], [3.44, 7.054, 10.963], [-1.852, 9.391, 10.964], [-0.477, 2.313, 10.968], [0.091, 11.757, 10.98], [1.471, 4.691, 10.978], [-1.397, 12.975, 9.952], [0.001, 5.898, 9.959], [5.746, 7.113, 8.975], [7.17, 0.038, 8.975], [0.46, 9.472, 8.974], [1.884, 2.397, 8.974], [2.39, 11.829, 8.974], [3.814, 4.754, 8.974], [2.184, 13.968, 8.788], [3.608, 6.893, 8.788], [-1.678, 9.251, 8.788], [-0.253, 2.177, 8.788], [-1.838, 11.378, 8.619], [-0.414, 4.303, 8.619], [0.067, 13.706, 8.619], [1.492, 6.631, 8.619], [3.411, 9.024, 8.574], [4.836, 1.95, 8.574], [1.892, 10.266, 7.622], [3.317, 3.191, 7.622], [0.38, 11.506, 6.736], [1.805, 4.431, 6.736], [2.372, 13.814, 6.606], [3.796, 6.739, 6.606], [-1.487, 9.098, 6.606], [-0.062, 2.023, 6.606], [-1.685, 11.241, 6.297], [-0.261, 4.166, 6.297], [0.232, 13.583, 6.298], [1.656, 6.509, 6.298], [1.37, 8.58, 6.499], [2.795, 1.505, 6.499], [3.445, 11.113, 6.504], [4.869, 4.039, 6.504], [-1.95, 13.413, 6.347], [-0.525, 6.339, 6.347], [5.266, 7.505, 5.5], [6.69, 0.43, 5.5], [3.805, 21.01, 15.983], [5.706, 22.987, 15.942], [4.541, 18.033, 15.86], [6.505, 20.087, 15.798], [1.177, 22.09, 15.792], [4.887, 15.367, 15.804], [7.242, 17.243, 15.48], [1.918, 19.069, 15.906], [5.276, 12.479, 16.037], [7.358, 14.242, 16.156], [2.302, 16.158, 16.052], [5.971, 9.687, 15.898], [7.873, 11.552, 15.671], [2.682, 13.557, 15.706], [3.191, 10.783, 15.926], [2.203, 20.6, 18.189], [4.227, 22.494, 18.232], [2.778, 17.812, 18.284], [4.831, 19.657, 18.219], [6.844, 21.539, 18.21], [3.318, 14.952, 18.212], [5.368, 16.857, 18.177], [7.396, 18.705, 18.088], [3.85, 12.141, 18.244], [5.864, 14.06, 18.29], [7.926, 15.96, 18.281], [4.464, 9.278, 18.223], [6.478, 11.18, 18.201], [8.51, 13.037, 18.228], [9.069, 10.244, 18.218], [0.594, 20.297, 20.544], [2.619, 22.184, 20.544], [1.163, 17.467, 20.544], [3.189, 19.354, 20.544], [5.215, 21.24, 20.544], [1.733, 14.637, 20.544], [3.759, 16.524, 20.544], [5.784, 18.41, 20.544], [2.303, 11.807, 20.544], [4.329, 13.694, 20.544], [6.354, 15.58, 20.544], [2.873, 8.977, 20.544], [4.898, 10.864, 20.544], [6.924, 12.751, 20.544], [7.494, 9.921, 20.544], [3.674, 20.926, 22.847], [5.7, 22.812, 22.847], [4.244, 18.096, 22.847], [6.27, 19.983, 22.847], [1.079, 21.869, 22.847], [4.814, 15.266, 22.847], [6.84, 17.153, 22.847], [1.649, 19.039, 22.847], [5.384, 12.436, 22.847], [7.409, 14.323, 22.847], [2.218, 16.209, 22.847], [5.954, 9.606, 22.847], [7.979, 11.493, 22.847], [2.788, 13.38, 22.847], [3.358, 10.55, 22.847]]}, "structure_relaxed_by_DFT": {"cell_angstrom": [[7.217, 0.0, 0.0], [-2.849, 14.149, 0.0], [0.0, 0.0, 28.347]], "elements": ["Ta", "Ta", "Ta", "Ta", "Ta", "Ta", "N", "N", "N", "N", "Ta", "Ta", "Ta", "Ta", "Ta", "Ta", "N", "N", "Ta", "Ta", "Ta", "Ta", "Ta", "Ta", "N", "N", "N", "N", "Ta", "Ta", "Ta", "Ta", "Ta", "Ta", "N", "N", "Ta", "Ta", "Ta", "Ta", "Ta", "Ta", "N", "N", "N", "N", "Ta", "Ta", "Ta", "Ta", "Ta", "Ta", "N", "N", "Ta", "Ta", "Ta", "Ta", "Ta", "Ta", "N", "N", "N", "N", "Ta", "Ta", "Ta", "Ta", "Ta", "Ta", "N", "N", "Al", "Al", "Al", "Al", "Al", "Al", "Al", "Al", "Al", "Al", "Al", "Al", "Al", "Al", "Al", "Al", "Al", "Al", "Al", "Al", "Al", "Al", "Al", "Al", "Al", "Al", "Al", "Al", "Al", "Al", "Al", "Al", "Al", "Al", "Al", "Al", "Al", "Al", "Al", "Al", "Al", "Al", "Al", "Al", "Al", "Al", "Al", "Al", "Al", "Al", "Al", "Al", "Al", "Al", "Al", "Al", "Al", "Al", "Al", "Al"], "positions_angstrom": [[-0.812, 12.648, 13.503], [0.439, 5.519, 13.531], [4.495, 10.286, 13.557], [5.73, 3.217, 13.649], [2.389, 7.839, 13.591], [3.816, 0.883, 13.678], [4.283, 12.347, 13.365], [5.548, 5.311, 13.374], [0.296, 7.633, 13.361], [1.732, 0.565, 13.354], [0.105, 9.75, 13.32], [1.376, 2.653, 13.261], [2.126, 12.126, 13.314], [3.44, 5.124, 13.313], [5.418, 7.419, 13.29], [6.819, 0.29, 13.272], [3.908, 8.644, 12.329], [5.324, 1.558, 12.354], [2.421, 9.854, 11.315], [3.816, 2.782, 11.336], [4.343, 12.21, 11.246], [5.733, 5.128, 11.263], [0.483, 7.505, 11.255], [1.911, 0.441, 11.246], [0.285, 9.65, 11.166], [1.68, 2.578, 11.154], [2.199, 11.987, 11.161], [3.593, 4.914, 11.174], [1.963, 14.136, 10.973], [3.415, 7.071, 10.956], [-1.866, 9.422, 10.947], [-0.483, 2.347, 10.955], [0.081, 11.762, 10.933], [1.481, 4.696, 10.93], [-1.397, 12.974, 9.941], [0.008, 5.897, 9.948], [5.746, 7.113, 8.975], [7.17, 0.038, 8.975], [0.46, 9.472, 8.974], [1.884, 2.397, 8.974], [2.39, 11.829, 8.974], [3.814, 4.754, 8.974], [2.184, 13.968, 8.788], [3.608, 6.893, 8.788], [-1.678, 9.251, 8.788], [-0.253, 2.177, 8.788], [-1.838, 11.378, 8.619], [-0.414, 4.303, 8.619], [0.067, 13.706, 8.619], [1.492, 6.631, 8.619], [3.411, 9.024, 8.574], [4.836, 1.95, 8.574], [1.892, 10.266, 7.622], [3.317, 3.191, 7.622], [0.38, 11.506, 6.736], [1.805, 4.431, 6.736], [2.372, 13.814, 6.606], [3.796, 6.739, 6.606], [-1.487, 9.098, 6.606], [-0.062, 2.023, 6.606], [-1.685, 11.241, 6.297], [-0.261, 4.166, 6.297], [0.232, 13.583, 6.298], [1.656, 6.509, 6.298], [1.37, 8.58, 6.499], [2.795, 1.505, 6.499], [3.445, 11.113, 6.504], [4.869, 4.039, 6.504], [-1.95, 13.413, 6.347], [-0.525, 6.339, 6.347], [5.266, 7.505, 5.5], [6.69, 0.43, 5.5], [3.757, 20.933, 15.979], [5.679, 22.926, 15.944], [4.484, 18.052, 15.833], [6.452, 20.058, 15.775], [1.188, 21.966, 15.778], [4.864, 15.364, 15.802], [7.154, 17.207, 15.523], [1.85, 19.001, 15.95], [5.286, 12.449, 16.026], [7.36, 14.224, 16.113], [2.28, 16.138, 15.992], [5.956, 9.642, 15.838], [7.896, 11.512, 15.668], [2.713, 13.506, 15.746], [3.217, 10.666, 15.883], [2.152, 20.604, 18.211], [4.175, 22.488, 18.218], [2.743, 17.781, 18.268], [4.784, 19.645, 18.208], [6.795, 21.543, 18.195], [3.278, 14.945, 18.185], [5.328, 16.848, 18.162], [7.344, 18.695, 18.115], [3.818, 12.138, 18.218], [5.842, 14.046, 18.264], [7.892, 15.944, 18.242], [4.421, 9.278, 18.17], [6.451, 11.15, 18.19], [8.471, 13.022, 18.205], [9.037, 10.248, 18.177], [0.563, 20.296, 20.518], [2.588, 22.183, 20.518], [1.132, 17.466, 20.518], [3.158, 19.353, 20.518], [5.184, 21.239, 20.518], [1.702, 14.636, 20.518], [3.728, 16.523, 20.518], [5.754, 18.41, 20.518], [2.272, 11.806, 20.518], [4.298, 13.693, 20.518], [6.323, 15.58, 20.518], [2.842, 8.977, 20.518], [4.868, 10.863, 20.518], [6.893, 12.75, 20.518], [7.463, 9.92, 20.518], [3.644, 20.925, 22.821], [5.669, 22.812, 22.821], [4.213, 18.095, 22.821], [6.239, 19.982, 22.821], [1.048, 21.868, 22.821], [4.783, 15.265, 22.821], [6.809, 17.152, 22.821], [1.618, 19.038, 22.821], [5.353, 12.435, 22.821], [7.378, 14.322, 22.821], [2.188, 16.209, 22.821], [5.923, 9.606, 22.821], [7.948, 11.492, 22.821], [2.757, 13.379, 22.821], [3.327, 10.549, 22.821]]}, "work_of_adhesion_is_capped": "The calculated work to part is larger than the metal's own work of cohesion, so the work of adhesion is the latter. The work to part is the interface's, and a margin of under about 0.1 J/m² doesn't settle which would break first.", "notes_on_the_results": {"warnings": ["By PET-MAD's energies of known phases, these two would react, by 0.32 eV an atom. This is their contact before any new phase has grown."]}, "run_times": ["search of a film's placings with PET-MAD (132 atoms): 90 s on 16 vCPUs (Intel Xeon).", "r²SCAN+rVV10 relaxation of a slab, 5 runs (60 to 132 atoms): 40 to 296 s each on 16 vCPUs (AMD EPYC, Intel Xeon)."]}